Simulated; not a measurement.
{"formula": "NaLiB2N2H10", "space_group": "P-1", "property": "point defect", "of": {"defect": "N vacancy", "site": ["N", "2i", 0.1078, 0.7573, 0.1429]}, "method": {"name": "r²SCAN supercell at one k-point, searched from several starting structures in PBEsol, corrected for its size, and set against HSE06's band edges", "program": "VASP 6.6.1, with our DFT code for the band edges and the permittivity, and pydefect 0.10.1 for the correction", "known_error": "Seven anion vacancies' levels were 0.6 eV from measured ones on average; formation energies were 0.5 eV off for Schottky and Frenkel pairs, nearly all in halides, and a like calculation of neutral oxygen vacancies was 0.8 eV off."}, "notes": ["The remaining notes are on the crystal's structure and ground state.", "The gap in r²SCAN is typically 20 to 30% too narrow, by our tests."], "caution": "Some of these results are doubtful; see the notes after them.", "structure": {"cell": {"a": 5.056, "b": 7.147, "c": 8.777, "alpha": 102.55, "beta": 101.36, "gamma": 109.6}, "sites": [["Na", "2i", 0.1476, 0.268, 0.4813], ["Li", "2i", 0.4907, 0.061, 0.8697], ["B", "2i", -0.0366, 0.8717, 0.2478], ["B", "2i", 0.3551, 0.6894, 0.6967], ["N", "2i", 0.1078, 0.7573, 0.1429], ["N", "2i", 0.4883, 0.2214, 0.1163], ["H", "2i", 0.0452, 0.9756, 0.7941], ["H", "2i", -0.0232, 0.6825, 0.0262], ["H", "2i", 0.0974, 0.5725, 0.6704], ["H", "2i", 0.1159, 0.9365, 0.3904], ["H", "2i", 0.1325, 0.6419, 0.1868], ["H", "2i", 0.2677, 0.1704, 0.0979], ["H", "2i", 0.2911, 0.2366, 0.7577], ["H", "2i", 0.3625, 0.8316, 0.6373], ["H", "2i", 0.4738, 0.5898, 0.6231], ["H", "2i", 0.5394, 0.341, 0.0678]], "relaxed_in": "r²SCAN", "starting_structure": "a calculated one from the Open Quantum Materials Database"}, "values": {"host_band_gap_eV": 5.56, "stable_charges": [1, -1], "transition_levels": [{"charges": "+1/-1", "above_valence_band_eV": 3.49, "below_conduction_band_eV": 2.07}], "formation_energy_with_fermi_level_at_valence_band_top_eV": {"+1": -1.75, "0": 2.13, "-1": 5.24}, "formation_energy_with_fermi_level_in_mid_gap_eV": 1.03, "growth_for_these_energies": {"chemical_potentials_from_elements_at_0_K_eV": {"N": -1.28}, "in_equilibrium_with": ["the phases into which the crystal would decompose, in its place", "solid BN from the Materials Project", "solid NH₃ from the Materials Project", "solid LiNH₂ from the Materials Project", "solid Li(NH₃)BH₄ from the Materials Project"]}, "capture_of_a_carrier": {"charge_before": -1, "captures": "hole", "zero_phonon_line_eV": 3.1, "relaxation_energy_eV": 1.47, "mean_phonon_energy_meV": 77, "huang_rhys_factor": 19.1, "classical_barrier_to_nonradiative_capture_eV": 0.45, "emission_peak_if_radiative_eV": 1.63, "emission_width_at_300_K_eV": 0.84}}, "ground_state": {"method": "r²SCAN", "program": "our DFT code", "energy_above_hull_meV_per_atom": 34, "magnetic_order": "none"}, "notes_on_the_results": {"notes": ["Charges from +3 to −1 were calculated, in a supercell of 128 atoms whose images lie 10.0 Å apart. There, at one mean-value k-point, away from Γ, VASP relaxed 16 defect structures with PBEsol, and then, with r²SCAN, the best at each charge that the defect held. A relaxation stops, often at its first step in the second functional, once it is predicted to gain under 4 meV more in the first or 8 meV in the second, and that gain is counted. One that runs out of steps may have up to 50 meV left. The size correction (after Kumagai and Oba) uses a static permittivity of 3.9 to 5.5 by axis. Of two sites it is on the one that is lowest at a charge of +1, by 0.06 eV in PBEsol. Its other charges were started only there, and on another site its levels may differ.", "Aligned by the mean electrostatic potential, HSE06's valence-band top lies 0.64 eV below r²SCAN's, and its conduction-band bottom 0.32 eV above r²SCAN's, whose gap is 4.59 eV with the supercell's settings. Unless it is said below, a deep level stays put while those edges move, so its depth changes by that edge's shift.", "The level (+1/−1) takes more than one electron at once (negative U), and there the charge 0 lies 0.39 eV higher.", "At a charge of +1, one H atom nearby moves 1.4 Å away from the site, and then has 1 H at 0.77 Å, while one other H atom moves 0.9 Å towards the site. At a charge of −1, one H atom nearby moves 1.9 Å away from the site, and then has 3 H at 1.59 to 1.73 Å and 1 Li at 1.92 Å, while one other H atom moves 1.0 Å.", "By these energies the crystal can't form from H₂ and N₂ at 1000 K and 1 bar (−0.71 eV for H and −1.03 eV for N), so, of the growths that its competing phases allow, the one that needs the least of those gases is taken, whether or not it is the best. These energies put the crystal 34 meV per atom above its competing phases of other formulas, so it is taken as level with them, which narrows the chemical potentials' range or fixes them.", "At a charge of −1 the defect can capture a hole from the valence-band top, which frees 3.10 eV. The atoms then move, by 3.6 amu^½ Å in mass-weighted distance, and give 1.47 eV to phonons, so the emission peaks at 1.63 eV. Of that relaxation, 0.36 eV is the correction for the cell's size, mostly for the ions' polarisation beyond it. The motion and its forces are only those within the cell. By the forces that set off that motion, the phonons' mean energy is 77 meV, and so the Huang–Rhys factor is 19. That makes the band 0.79 eV wide at half its height in the cold, and 0.84 eV at 300 K. The two states' parabolas cross 0.45 eV up, which is the classical barrier to capture without light. Any error in HSE06's gap passes into these energies. This capture is at the level (0/−1), 3.10 eV above the valence-band top and 2.46 eV below the conduction-band bottom. That isn't among the levels above, since the state at a charge of 0 misses being stable by 0.39 eV where it comes nearest. In that state, with one unpaired electron and 79% of the atoms' spin on one B and one H, one H atom nearby moves 1.8 Å away from the site, and then has 1 H at 0.98 Å, while one other H atom moves 1.0 Å towards the site. Stiff modes rule the phonons' mean energy, so the Huang–Rhys factor is a lower bound. The hole is taken from its band's edge, though by this method it first traps itself in this crystal, by 1.13 eV, which would lower the zero-phonon line by as much. In our tests in GaN, this method's emission peaks were 0.15 to 0.9 eV too low.", "With the Fermi level less than 1.75 eV above the valence-band top, or less than 0.32 eV below the conduction-band bottom, its energy is below zero, so it would form until it had pushed the Fermi level back.", "Only the nearest neighbours are listed, so longer bonds may be left out. HSE06 often makes so wide a gap too narrow, by a few tenths of an eV or, in the widest, by over 2 eV, so levels may lie further from one edge or both than is given, and one just inside the true gap may be missed. The edges' error also passes into the formation energies of charged states, and of those with a shallow or localised carrier.", "The remaining notes are on the crystal's structure and ground state.", "Learned potentials relaxed some other structures of this formula and put them higher, and DFT didn't calculate them, so one may still be lower."]}, "run_times": {"this_property": ["Our DFT code, r²SCAN single point (32 atoms, 48 k-points): 3 s on 16 vCPUs (AMD EPYC).", "Our DFT code, HSE06 single point with band energies (32 atoms, 24 k-points, bands at 1 k-point): 50 s on 16 vCPUs (Intel Xeon).", "Our DFT code, r²SCAN single point with band energies (32 atoms, 72 k-points, bands at 4 k-points): 7 s on 16 vCPUs (Intel Xeon).", "Our DFT code, r²SCAN DFPT Γ-point phonons, permittivity and Born charges with their ground state (32 atoms, 48 k-points, further k-points of its own for the field's response): 49 s on 16 vCPUs (AMD EPYC).", "pydefect, finite-size charge corrections, 16 runs: 2 to 5 s each on 4 vCPUs, summing to 42 s.", "Its runs, timed or not, include those on the perfect crystal, and any on an element, but not those behind its hull of competing phases."]}}